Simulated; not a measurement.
{"formula": "HgCdTe2", "space_group": "Pbcn", "property": "one free layer's structure and bands, and the energy to peel it off the crystal", "method": {"name": "r²SCAN+rVV10, with HSE06 for the gap that is marked so", "program": "dft", "known_error": "In our tests its exfoliation energies lay within the wide scatter of measurements for three crystals and 35% under the one measurement for a fourth, the gaps of 11 monolayers were on average a fifth narrower than tunnelling spectra give on a substrate (which itself narrows them), and the ionisation energies of three dichalcogenides were within 0.15 eV of the usual values on a substrate, so that with the narrow gaps their affinities came out 0.4 to 0.6 eV too large, while wide-gap BN's ionisation energy was 1.5 eV too small. Those tests were all without HSE06."}, "notes": ["The layer's other figures leave out spin–orbit coupling.", "The layer was relaxed with about 14 Å of vacuum between its images, keeping its symmetry, and wasn't tested for distortions or unstable vibrations. Its cell is converged to about 0.3% by its stress, with any steps made between relaxations in fixed cells.", "The space group and the ground state are the bulk crystal's, as are the sizes of the errors in the later notes, though their warnings about the method hold for the layer too.", "The remaining notes are on the crystal's structure and ground state.", "Without spin–orbit coupling, a narrow gap in r²SCAN+rVV10 of a compound of Sb, Te, Hg or Tl can be too wide as well as too narrow.", "With spin–orbit coupling a gap in r²SCAN+rVV10 is usually too narrow, so it needn't be nearer the real one than the gap without."], "caution": "Some of these results are doubtful; see the notes after them.", "values": {"exfoliation_energy_meV_per_Å2": 22.2, "exfoliation_energy_meV_per_atom": 113, "layer_band_gap_eV": 1.74, "layer_gap_is_direct": false, "layer_least_direct_gap_eV": 1.95, "layer_valence_top_at": "M", "layer_conduction_bottom_at": "Γ", "layer_band_gap_hse06_eV": 2.22, "layer_band_gap_with_spin_orbit_eV": 1.67, "layer_ionisation_energy_eV": 5.7, "layer_electron_affinity_eV": 3.96, "layer_magnetic_order": "none", "layer_thickness_between_outermost_nuclei_Å": 3.76, "layer_strain_when_freed_percent": {"least": -1.3, "greatest": -0.4}, "layer_spacing_in_the_crystal_Å": 6.49, "shortest_contact_between_layers_Å": 3.56}, "structure": {"free_layer": {"layer_group_in_its_standard_setting": "p-42_1m", "cell": {"a": 6.335, "b": 6.335, "gamma": 90.0}, "columns": ["element", "x", "y", "height_Å"], "atoms": [["Hg", 0.5, 0.0, -1.878], ["Hg", 0.0, 0.5, 1.878], ["Cd", 0.0, 0.0, 0.0], ["Cd", 0.5, 0.5, 0.0], ["Te", 0.2057, 0.2943, -1.76], ["Te", 0.7943, 0.7057, -1.76], ["Te", 0.2943, 0.7943, 1.76], ["Te", 0.7057, 0.2057, 1.76]], "relaxed_in": "r²SCAN+rVV10"}, "bulk_crystal": {"cell": {"a": 6.35, "b": 12.985, "c": 6.426}, "sites": [["Hg", "4c", 0, 0.0954, 0.25], ["Cd", "4c", 0, 0.7462, 0.25], ["Te", "8d", 0.2117, 0.3828, 0.0476]], "relaxed_in": "r²SCAN+rVV10", "starting_structure": "a calculated one from the Alexandria database"}}, "ground_state": {"method": "r²SCAN+rVV10", "program": "dft", "energy_above_hull_meV_per_atom": 29, "magnetic_order": "none"}, "notes_on_the_results": {"notes": ["Where the edges lie is less sure than the gap, since other valleys may come close.", "In HSE06, by the DFT code, at the same positions and without spin–orbit coupling, the layer's gap is 2.22 eV, indirect by 0.18 eV. The crystal's gap in HSE06 is 1.50 eV.", "In the DFT code's r²SCAN+rVV10, the layer's gap is 1.67 eV with spin–orbit coupling and 1.74 eV without.", "The shortest contact between the crystal's layers is Hg–Te, which may be partly a chemical bond, unlike those in the van der Waals crystals of our tests.", "The remaining notes are on the crystal's structure and ground state.", "The crystal's relaxation began in space group P2_1/c with 16 atoms in the primitive cell, and ended within 0.03 Å of the higher symmetry of space group Pbcn.", "Another structure of this formula, one from the Materials Project in space group R3m, lies 25 meV per atom below the crystal.", "The ground state's band edges weren't searched for again with spin–orbit coupling, so its gap with that may be too wide."]}, "run_times": {"this_property": ["r²SCAN+rVV10 single point, 8 runs (16 atoms, 48 k-points): 9 to 17 s each on 16 vCPUs (AMD EPYC), summing to 1.9 min.", "r²SCAN+rVV10 single point, 3 runs (8 atoms, cell with vacuum): from 12 s (18 k-points) to 19 s (16 k-points) on 4 vCPUs (AMD EPYC), summing to 44 s.", "r²SCAN+rVV10 relaxation in a fixed cell, 4 runs (8 atoms, 16 k-points, cell with vacuum): from 25 s (5 steps) to 33 s (6 steps) on 4 vCPUs (AMD EPYC), summing to 1.9 min.", "r²SCAN+rVV10 single point with band energies, 4 runs (8 atoms, 16 k-points, cell with vacuum): from 13 s (bands at 30 k-points) to 19 s (bands at 32 k-points) on 16 vCPUs (AMD EPYC), summing to 64 s.", "r²SCAN+rVV10 single point with band energies, 8 runs (8 atoms, 16 k-points, cell with vacuum): from 20 s (bands at 6 k-points) to 39 s (bands at 18 k-points) on 4 vCPUs (AMD EPYC), summing to 3.9 min.", "HSE06 single point with band energies, 2 runs (bands at 1 k-point): 19 s (8 atoms, 16 k-points, cell with vacuum) and 32 s (16 atoms, 36 k-points) on 32 vCPUs (AMD EPYC).", "r²SCAN+rVV10+SOC single point with band energies (8 atoms, 18 k-points, bands at 10 k-points, cell with vacuum): 25 s on 16 vCPUs (AMD EPYC).", "Together these used 1.8 vCPU-hours."]}}